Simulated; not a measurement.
{"series": "The resistivity of foreign atoms on the Fe site of FeSi2 (α phase, with no vacancies)", "what_changes": "the foreign element", "about": "These values are gathered from the members' own records, and the series may have further members that aren't given here. A pair of members is compared in the methods that have both. The methods disagree on it if two put it in opposite orders, each by more than any stated margin, and it's otherwise too close to tell if one is within that margin. Signs are counted likewise. A percentage is null where the mean size is within the margin. Agreement between methods doesn't show that they're right.", "quantities": [{"quantity": "the added resistivity in the dilute limit, in µΩ·cm per at.%, as a mean over directions", "methods_and_checks": ["The cold residual resistivity of a lone relaxed defect, by plane-wave PAW DFT, with no spin–orbit coupling. This method passed its lab check on elemental metals. The main method differed from the measured residual resistivities of 67 solutes and vacancies, in 12 elemental metals, by 30% on average, where our limit for passing is 35%. The 6 vacancies were off by a factor of 1.6 on average (5 too high), and the 12 solutes in cobalt by a factor of 1.6 on average (11 too low). The worst was a magnetic solute, too low by a factor of 4.9 in r²SCAN, but within a quarter in three other functionals. The main method differed from 6 less certain values, among them Ru's only two, by a factor of 2.3 on average. We found no measurement for Rh, Ir or a compound."], "members": [{"member": "C bound to a vacancy on the Fe site"}, {"member": "N bound to a vacancy on the Fe site"}, {"member": "O beside a vacancy on the Fe site"}, {"member": "Cl bound to a vacancy on the Fe site"}]}]}